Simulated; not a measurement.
{"material": "amorphous W₇₀B₃₀", "nominal_atomic_percent": {"B": 30, "W": 70}, "how_its_cells_were_made": "The learned potential PET-MAD-S 1.6 cooled 6 melts of about 100 atoms (starting temperature 4500 K) at 120 K/ps, with its pressure corrected to DFT's, to 45% of their starting temperature, and then to 300 K in a few ps. VASP, in r²SCAN at one k-point, without spin, then relaxed each glass's atoms and volume at 0 K. So fast a quench leaves more disorder than a real glass has, and the composition may really crystallise or unmix.", "cell": "Number 2 of 6. One cell's values scatter about the glass's.", "atoms_in_the_cell": {"B": 30, "W": 70}, "structure": {"method": "A learned potential's quench, relaxed in r²SCAN by VASP.", "cubic_cell_side_angstrom": 10.95, "positions_angstrom": {"B": [[2.56, 8.29, 10.08], [9.95, 9.11, 2.55], [3.45, 2.97, 9.04], [0.11, 5.4, 7.66], [8.87, 1.96, 8.62], [4.35, 8.69, 10.41], [6.85, 0.99, 5.94], [2.15, 6.54, 10.16], [5.82, 6.4, 7.37], [2.51, 6.94, 6.75], [0.1, 3.88, 3.14], [6.14, 9.21, 3.67], [9.94, 7.25, 2.19], [7.45, 5.51, 7.42], [8.28, 1.47, 1.8], [4.81, 3.64, 1.23], [9.24, 8.59, 0.99], [7.97, 8.58, 8.69], [7.81, 3.9, 4.69], [1.42, 1.37, 0.38], [1.88, 3.2, 10.0], [3.26, 3.9, 4.66], [1.87, 5.77, 0.76], [1.2, 9.67, 9.74], [10.41, 4.19, 1.43], [1.71, 10.69, 4.4], [1.05, 9.93, 7.92], [4.76, 4.72, 4.1], [6.79, 7.95, 4.66], [4.28, 0.44, 1.8]], "W": [[1.59, 3.51, 1.38], [10.02, 9.33, 6.87], [0.23, 7.07, 5.86], [0.53, 7.75, 0.43], [2.23, 4.95, 8.24], [5.12, 7.05, 3.38], [1.96, 9.11, 5.94], [10.9, 10.51, 0.92], [8.64, 4.32, 9.04], [5.67, 6.79, 0.64], [8.47, 0.62, 10.75], [4.05, 5.3, 6.2], [5.5, 2.93, 5.3], [4.0, 6.92, 8.79], [1.1, 7.64, 8.43], [3.24, 9.66, 8.31], [1.57, 2.44, 4.22], [3.64, 9.53, 3.57], [5.43, 10.14, 6.09], [10.38, 1.87, 2.13], [0.29, 5.15, 10.11], [3.65, 2.01, 0.2], [10.46, 10.82, 4.11], [6.46, 4.37, 2.66], [8.83, 6.25, 0.37], [7.33, 9.03, 10.8], [6.8, 2.2, 9.59], [6.24, 4.42, 10.79], [3.55, 4.75, 10.57], [7.87, 10.06, 5.04], [6.65, 5.71, 5.22], [4.59, 7.8, 6.03], [4.01, 2.59, 2.96], [8.42, 3.44, 0.88], [9.48, 6.87, 8.32], [5.76, 8.85, 8.46], [5.18, 0.01, 10.2], [10.67, 2.49, 10.33], [7.55, 10.78, 8.11], [9.21, 0.98, 6.43], [5.08, 1.28, 7.74], [1.01, 0.72, 6.42], [2.92, 2.77, 6.86], [10.02, 3.01, 4.94], [2.13, 1.05, 9.05], [7.56, 7.82, 6.69], [9.26, 7.7, 4.35], [5.7, 0.5, 3.7], [8.09, 10.32, 2.32], [0.78, 5.96, 2.65], [3.13, 7.63, 1.38], [7.61, 3.0, 6.88], [10.81, 3.02, 7.68], [6.19, 1.74, 1.36], [5.43, 9.41, 1.59], [3.5, 0.78, 5.27], [1.28, 4.67, 5.65], [5.41, 4.22, 8.14], [7.94, 1.84, 3.93], [6.97, 6.57, 9.31], [9.81, 9.01, 9.77], [9.3, 5.21, 6.18], [2.06, 0.7, 2.42], [2.58, 6.85, 4.34], [3.51, 5.17, 2.29], [10.46, 0.37, 8.81], [7.55, 7.5, 2.41], [9.09, 5.13, 3.18], [1.14, 8.83, 3.05], [2.74, 10.15, 0.41]]}}, "density": {"method": "The volume that VASP's r²SCAN gave after the learned potential's quench.", "known_error": "Against 31 measured amorphous metals it was 3% high on average, and its root-mean-square error in a change was 9%.", "g_per_cm3": 16.7}, "resistivity": {"method": "Calculated by the Kubo–Greenwood formula, in r²SCAN without spin, by our plane-wave PAW DFT code, at 500 eV on a shifted 3×3×3 mesh. The formula's delta function is broadened to a half-width of 0.1 eV at 1/e of its height. The conductivity is averaged over the axes. The structure is VASP's relaxed one, with no thermal motion, so the temperature enters only by the Fermi function. Spin–orbit coupling, localisation beyond the cell, and a real sample's impurities, voids and surfaces are left out.", "known_error": "It narrowly missed our bar on 93 measured amorphous metals with under 40% of Mn, Fe and Co. It was about 10% low on average, and the root-mean-square error of the logarithm was 26% (32% among films), against 53% for one constant. By a split made afterwards, the 71 that are based on transition metals give 21% against 28%, with 83% of clearly different pairs in the right order, where our bar is 85%. All ten that measure over 300 µΩ cm came out at 0.4 to 0.7 of that. Only one of the 93 held nitrogen, and none was a boride or phosphide of an early transition metal.", "at_300_k_microohm_cm": 149.0, "at_other_broadenings_microohm_cm": {"0.05 eV": 164.0, "0.2 eV": 150.0, "0.4 eV": 146.0}, "notes_on_the_results": {"cautions": ["Among the checked alloys that were calculated at 100 to 200 µΩ cm, one constant did as well as this method (22%), so a small difference from another such alloy may not be real."]}}, "density_of_states": {"method": "Our sums over the same levels, in r²SCAN without spin, by our plane-wave PAW DFT code, each broadened by exp(−x²/s²) with s = 0.15 eV, and counting both spins.", "known_error": "It wasn't checked against measurements. A measured Sommerfeld coefficient is larger than the bare one, by the electrons' coupling to vibrations and spins.", "at_the_fermi_level_per_ev_and_atom": 0.44}, "run_times": ["r²SCAN ground state and Kubo–Greenwood sums in our DFT code (100 atoms): 144 s on 16 vCPUs (AMD EPYC)."]}